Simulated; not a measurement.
{"formula": "CaMoN3", "space_group": "C2/m", "property": "orbital make-up of the electronic states", "method": {"name": "r²SCAN, with Löwdin's projections of the states", "program": "our DFT code", "known_error": "In our tests on 61 crystals, our DFT code and VASP agreed within 0.05 eV on a centre and 1 point on a share nine times in ten, but another choice of orbitals often changes a share by 10 to 60% of itself, and typically moves a centre by 0.1 eV, or by 0.3 for an early metal's d and 0.7 for a metal's p."}, "notes": ["Our DFT code projects the states on free atoms' orbitals, made orthogonal by Löwdin's method, and our own script averages over energy, so counts and shares are approximate.", "A shell's centre is the mean energy of the middle 80% of its filled states, over all its element's atoms, and its marks are the means around their 10% and 90% points. Its count includes its share of the bonds, so a formally empty shell has one too.", "What a shell has below the lowest energy that is counted, as in the 2s bands of N, O and F, is left out, so its count can be short.", "Energies are from the valence-band top, and states are counted down to −12 eV. A shell may have gaps between its marks, so its centre is a mean and needn't be a level. Weight in a distant band can pull a mark far out, and the centre too.", "The shares of the highest filled and the lowest empty state are means over any states that are degenerate with them. Those within 0.3 eV can differ, since a flatter band nearby can outweigh that state.", "The rest of the states lies in shells that aren't named, such as most elements' outer s, or in no orbital, as between the atoms. Most metals' empty p shells aren't projected on, so their neighbours' counts and shares take in part of that weight.", "The empty d shell of Ca is projected on for the shares, and not for the counts.", "The d shell of Ca is wide enough to take in part of the neighbours' states, so its weight in the filled states can be too high.", "The remaining notes are on the crystal's structure and ground state.", "The gap in r²SCAN is typically 20 to 30% too narrow, by our tests."], "caution": "The crystal's structure or ground state is in some doubt; see the notes after the results.", "values": {"filled_shells": {"Mo 4d": {"electrons_per_atom": 3.9, "centre_eV": -4.24, "lower_mark_eV": -6.2, "upper_mark_eV": -1.3}, "N 2p": {"electrons_per_atom": 4.0, "centre_eV": -3.48, "lower_mark_eV": -6.1, "upper_mark_eV": -0.8}}, "shares_within_0.3_eV_of_the_valence_band_top_percent": {"N 2p": 74, "Mo 4d": 16, "Ca 3d": 5, "the rest": 4}, "shares_within_0.3_eV_of_the_conduction_band_bottom_percent": {"Mo 4d": 73, "N 2p": 19, "Ca 3d": 5, "the rest": 3}, "shares_of_the_highest_filled_state_percent": {"N 2p": 76, "Mo 4d": 14, "Ca 3d": 6, "the rest": 4}, "shares_of_the_lowest_empty_state_percent": {"Mo 4d": 65, "N 2p": 19, "Ca 3d": 11, "the rest": 5}}, "structure": {"cell": {"a": 12.263, "b": 3.693, "c": 6.378, "beta": 104.81}, "sites": [["Ca", "4i", 0.1234, 0, 0.3312], ["Mo", "4i", 0.3492, 0, 0.1418], ["N", "4i", 0.1783, 0, 0.9859], ["N", "4i", 0.3437, 0, 0.415], ["N", "4i", 0.4973, 0, 0.8916]], "relaxed_in": "r²SCAN", "starting_structure": "a calculated one from the Materials Project"}, "ground_state": {"method": "r²SCAN", "program": "our DFT code", "energy_above_hull_meV_per_atom": 115, "magnetic_order": "none"}, "notes_on_the_results": {"notes": ["The remaining notes are on the crystal's structure and ground state.", "Learned potentials relaxed some other structures of this formula and put them higher, and DFT didn't calculate them, so one may still be lower."]}, "run_times": {"this_property": ["Our DFT code, r²SCAN single point with density of states, 2 runs (10 atoms, 196 k-points, 2,304-point k-mesh for the density of states): 23 to 25 s each on 16 vCPUs (AMD EPYC).", "Of these, the runs added for the analysis of the shells (methods run: r²SCAN) used 6.7 vCPU-minutes.", "Of these, the runs added for the analysis of the band edges (methods run: r²SCAN) used 6.1 vCPU-minutes.", "A calculation may also rest on runs that weren't added for it."]}}